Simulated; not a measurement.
{"step": "SiHN(C(CH3)(NCH(CH3)2))(CH(CH3)2)* → SiN(C(CH3)(NCH(CH3)2))(CH(CH3)2)* + H*", "face": "NiSi(111)", "about": "Part of a network of reactions for the thermal atomic layer deposition of NiSi on itself. The slab was cut from the crystal at rev-vdW-DF2's lattice (a = 5.156, b = 3.364, c = 5.600 Å), and is 8.2 Å thick, with its lowest 57% of atoms held and Ni and Si outermost. In rev-vdW-DF2 it had the lowest surface energy, by only 1 to 3%, of 39 endings of 9 low-index faces that aren't polar, each in its smallest cell, at chemical potentials midway between those of the film's equilibria with its two neighbouring solids. In rev-vdW-DF2's tests of this slab with Cl, CO and an adatom, a finer k-mesh than the energies' moved an energy of adsorption by up to 0.01 eV (0.8%), a wider cell (where the site was the same) by 0.009 eV (0.7%), and more held layers by 0.03 eV (2.3%), where the percentages are of those energies' mean size.", "method": "Plane-wave PAW DFT in our DFT code. rev-vdW-DF2 made the structures and vibrations, from starts that learned potentials proposed, and r²SCAN+rVV10, optB88-vdW and RPBE are single points on those structures. optB88-vdW is close kin to rev-vdW-DF2, so their agreement shows little, and RPBE has no dispersion, so it binds large fragments too weakly. A star marks what is adsorbed. Each fragment is alone in its cell on a clean face, where a film that grows is crowded and rough. Energies are electronic, with no zero-point energy unless they say so. The slab is Ni56Si64, with its lowest 68 atoms held, in a cell of 1.54 nm² by 27.5 Å, with a dipole correction. Its k-mesh is 2×2 shifted for structures and 3×3 shifted for energies, which are extrapolated from a Gaussian smearing of 0.2 eV. Each energy had a search for lower electronic states. rev-vdW-DF2's also tested for a magnet, and the other methods have spin only where it found one. Wavenumbers are with the slab held still, so by the reduced mass the stretch of a bond to one of its atoms is too low, by up to about half where that atom is much the lighter. Reactants and products are each at their lowest found, and apart, from runs that aren't among those timed here. Atoms count as bonded within 1.22 times the sum of their covalent radii plus 0.1 Å, and hollows of different stacking aren't told apart.", "search": "The learned potential PET-MAD began 18 scans and 40 guesses with the bonds half made, and refined the lowest, which it also tried at 24 other places. Another learned potential climbed from 32 copies of the lowest tops. DFT tried 1 of the lowest paths, and a lower one may exist. Moves between sites and conformers are taken to be faster than the step. One calculator jumped between all these structures, which is the likely cause of any warning on its trajectory's energy.", "known_errors": ["Against 15 barriers of small molecules on Ru, Rh, Ir and NiAl, derived from measurements (three are those of functionals that match molecular beams, one of them RPBE), the mean absolute error was 0.41 eV (46% of the mean size) in rev-vdW-DF2, 0.50 (55%) in r²SCAN+rVV10, 0.35 (39%) in optB88-vdW and 0.16 (18%) in RPBE. On average rev-vdW-DF2 put the 7 from the gas 0.56 eV (77%) too low, the 5 splittings on the surface 0.29 eV (31%) too low and the 3 recombinations 0.28 eV (22%) too high. In rev-vdW-DF2, 29 differences between them of over 0.2 eV (0.87 on average) were 58% off, and 86% had the right sign. So rev-vdW-DF2 missed our pass mark (0.2 eV and 25%, with differences under 50% off and 85% right in sign). RPBE met it. Trends between faces are barely tested. No measured case had a halogen, a precursor or a large ligand, or was on Mo or a silicide.", "A random 162 steps were searched again on PET-MAD alone, about three times as hard and from another seed. In rev-vdW-DF2 its top was over 0.1 eV lower (about 14% of a typical barrier) in 24, and that much higher in 11. Only 10 of the lower ones were converged saddles that lead to the products, and those were at most 0.5 eV lower.", "As a test of the program alone, VASP made r²SCAN+rVV10 single points on the same structures for 1099 steps of smaller fragments without spin. Its barriers differed from our DFT code's by a mean 0.004 eV (0.6% of their mean size), and by at most 0.03."], "outcome": "The top is a saddle that was converged on DFT's forces, with a negative curvature along its mode. DFT relaxations from its two sides gave the structures before and after it. Those could stop at 0.05 eV/Å, so either may be a shelf and no true minimum.", "top_above_the_reactants_eV": {"rev-vdW-DF2": 0.05, "r²SCAN+rVV10": 0.04, "optB88-vdW": 0.06, "RPBE": 0.05, "range": "0.02 eV, of values near zero (0.02 eV without RPBE)"}, "reaction_energy_eV": {"rev-vdW-DF2": -0.78, "r²SCAN+rVV10": -0.88, "optB88-vdW": -0.74, "RPBE": -0.89, "range": "0.15 eV, 18% of their mean size (0.14 eV without RPBE)", "signs": "agree"}, "rates": {"about": "By transition-state theory, at kT/h over the highest in free energy of the top and the two sides, with no tunnelling, diffusion or count of equivalent paths. Where two fragments meet, a constant is per site, and is to be multiplied by both coverages. The adsorbate's atoms vibrate harmonically on a rigid slab, with imaginary modes and those under 50 cm⁻¹ raised to that, which understates the entropy of what is loosely bound.", "°C": [200, 300, 400], "forward": {"rev-vdW-DF2_zero_point_change_to_the_top_eV": -0.06, "rev-vdW-DF2_prefactor_over_the_top_at_300_°C_per_s": "6.1e+12", "log10_rate_constant_per_s": {"rev-vdW-DF2": [12.9, 12.9, 12.9], "r²SCAN+rVV10": [13.0, 13.0, 13.0], "optB88-vdW": [12.7, 12.8, 12.8], "RPBE": [12.9, 12.9, 13.0], "range": [0.3, 0.2, 0.2], "range_without_RPBE": [0.3, 0.2, 0.2]}}, "backward": {"rev-vdW-DF2_zero_point_change_to_the_top_eV": -0.07, "rev-vdW-DF2_prefactor_over_the_top_at_300_°C_per_s": "4.5e+12", "log10_rate_constant_per_s": {"rev-vdW-DF2": [4.5, 5.9, 7.0], "r²SCAN+rVV10": [3.5, 5.1, 6.3], "optB88-vdW": [4.7, 6.2, 7.2], "RPBE": [3.3, 5.0, 6.1], "range": [1.4, 1.2, 1.1], "range_without_RPBE": [1.2, 1.1, 0.9]}}}, "in_rev-vdW-DF2": {"apart": {"SiHN(C(CH3)(NCH(CH3)2))(CH(CH3)2)*": "N to 1 Si; Si to 1 Ni and 3 Si", "SiN(C(CH3)(NCH(CH3)2))(CH(CH3)2)*": "N to 1 Si; Si to 3 Ni and 3 Si", "H*": "H to 1 Si"}, "along_the_path": {"before": {"eV_against_the_top_on_the_structures_mesh": -0.06, "parting_Si18–H19_Å": 1.55, "bonded": "N to 1 Si; Si to 1 Ni and 3 Si"}, "top": {"eV_against_the_top_on_the_structures_mesh": 0.0, "parting_Si18–H19_Å": 1.96, "bonded": "N to 1 Si; Si to 1 Ni and 3 Si; H to 1 Si"}, "after": {"eV_against_the_top_on_the_structures_mesh": -0.19, "parting_Si18–H19_Å": 3.1, "bonded": "N to 1 Si; Si to 1 Ni and 3 Si; H to 1 Si"}}, "at_the_top": {"bonds_to_the_slab_Å": {"N6–Si(s)": [1.89], "Si18–Ni(s)": [2.28], "Si18–Si(s)": [2.33, 2.45, 2.88], "H19–Si(s)": [1.65]}, "own_bonds_Å": {"C1–C5": 1.51, "C5–N6": 1.34, "N6–C7": 1.51, "C7–C9": 1.54, "C7–C13": 1.53, "C5–N17": 1.35, "N17–Si18": 1.84, "N17–C20": 1.5, "C20–C22": 1.53, "C20–C26": 1.53}, "bader_charge_e": -0.62, "bader_charges_e": {"C1": 0.02, "C5": 1.0, "N6": -1.35, "C7": 0.29, "C9": 0.01, "C13": 0.01, "N17": -1.37, "Si18": 0.78, "C20": 0.32, "C22": 0.01, "C26": 0.02}, "work_function_eV": {"clean": 4.92, "with_it": 3.56}, "d_band_centre_of_the_bonded_atoms_when_clean_eV": -2.01, "largest_move_of_a_slab_atom_Å": 0.79, "wavenumbers_cm-1": "409i 35 48 66 77 107 128 143 152 159 179 205 211 224 245 246 253 300 318 328 353 395 416 433 438 474 501 529 589 692 706 786 845 869 901 903 907 928 936 1000 1007 1027 1094 1106 1117 1124 1150 1161 1295 1301 1325 1328 1348 1351 1354 1360 1369 1373 1387 1423 1424 1426 1432 1437 1442 1443 1451 1458 1466 1486 2897 2933 2939 2942 2946 2962 2994 3001 3005 3010 3010 3011 3018 3019 3024 3037 3156", "structure_Å": "C1 0.00 0.00 4.29; H2 -0.96 -0.20 4.79; H3 0.23 1.05 4.41; H4 0.78 -0.57 4.81; C5 -0.06 -0.39 2.83; N6 -0.08 0.58 1.90; C7 -0.25 2.03 2.26; H8 -0.36 2.49 1.26; C9 0.98 2.70 2.88; H10 1.00 2.67 3.98; H11 1.91 2.26 2.50; H12 0.98 3.77 2.59; C13 -1.56 2.34 2.99; H14 -2.40 1.79 2.55; H15 -1.52 2.12 4.07; H16 -1.78 3.42 2.87; N17 -0.06 -1.71 2.54; Si18 0.05 -2.41 0.84; H19 0.74 -4.21 1.20; C20 -0.07 -2.71 3.66; H21 -0.43 -2.19 4.56; C22 -1.09 -3.83 3.42; H23 -0.78 -4.53 2.63; H24 -1.19 -4.41 4.35; H25 -2.07 -3.42 3.16; C26 1.34 -3.23 3.94; H27 1.72 -3.80 3.08; H28 2.04 -2.41 4.14; H29 1.32 -3.91 4.81; Si(s) 0.03 0.35 0.03; Si(s) 1.87 -1.61 -0.38; Si(s) -1.78 -3.63 -0.24; Ni(s) -1.52 -1.29 -0.39; Si(s) 1.16 -5.27 0.01"}}, "notes": ["Whatever has over nine atoms other than H is in a wider cell than the rest. Each energy is taken against its own cell's clean slab."], "doubts": ["Some of these results are doubtful; see the notes after them."], "notes_on_the_results": {"doubts": ["SiHN(C(CH3)(NCH(CH3)2))(CH(CH3)2)* moves an atom of the slab by 0.79 Å, so it doesn't simply lie on the face as that was cut.", "The top moves an atom of the slab by 0.79 Å, so it doesn't simply lie on the face as that was cut."]}, "run_times": ["a search for a fragment's poses with the learned potential PET-MAD (149 atoms): 1,269 s on 16 vCPUs (AMD EPYC).", "a search for a step's saddles with the learned potential PET-MAD (149 atoms): 2,527 s on 16 vCPUs (AMD EPYC).", "rev-vdW-DF2 search for a saddle and its ends in our DFT code, with the learned potential PET-MAD choosing the steps (149 atoms): 920 s on 16 vCPUs (Intel Xeon).", "rev-vdW-DF2 relaxation of a slab in our DFT code (120 atoms): 55 s on 16 vCPUs (AMD EPYC).", "rev-vdW-DF2 single point on a slab in our DFT code, with a search for lower electronic states, 3 runs (120 to 149 atoms): 36 to 695 s each on 16 vCPUs (AMD EPYC).", "r²SCAN+rVV10 single point on a slab in our DFT code, with a search for lower electronic states, 2 runs (120 to 149 atoms): 214 to 264 s each on 16 vCPUs (AMD EPYC).", "optB88-vdW single point on a slab in our DFT code, with a search for lower electronic states, 2 runs (120 to 149 atoms): 69 to 144 s each on 16 vCPUs (AMD EPYC, Intel Xeon).", "RPBE single point on a slab in our DFT code, with a search for lower electronic states, 2 runs (120 to 149 atoms): 54 to 88 s each on 16 vCPUs (AMD EPYC).", "searches for saddles and their ends with a learned potential, and not DFT (149 atoms): 27 s on one shared H100.", "rev-vdW-DF2 force constants of an adsorbate by finite differences in our DFT code, 5 runs (149 atoms): 1,063 to 2,317 s each on 16 vCPUs (AMD EPYC, Intel Xeon)."]}